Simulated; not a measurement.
{"material": "amorphous Ge₂₇Se₅₀S₂₃", "nominal_atomic_percent": {"Ge": 27.0, "S": 23.0, "Se": 50.0}, "how_its_cells_were_made": "A learned potential (a NEP) cooled 6 melts of about 100 atoms (starting temperature 1200 K) at 0.7 K/ps, under 0.3 GPa, and another, PET-MAD, annealed them. VASP, in r²SCAN+rVV10 without spin, then relaxed each glass's atoms and volume at 0 K. The melts were cooled under a load, which was chosen to bring six trial glasses near their measured densities. So fast a quench leaves more disorder than a real glass has, and the composition may really crystallise or unmix.", "cell": "Number 1 of 6. One cell's values scatter about the glass's.", "atoms_in_the_cell": {"Ge": 27, "S": 23, "Se": 50}, "structure": {"method": "A learned potential's quench, last relaxed in r²SCAN+rVV10 by our DFT code.", "cubic_cell_side_angstrom": 14.377, "positions_angstrom": {"Ge": [[2.08, 9.66, 6.26], [1.37, 5.89, 13.15], [10.63, 9.24, 2.89], [5.68, 1.23, 7.01], [0.53, 12.59, 6.98], [4.1, 4.26, 7.89], [8.52, 3.16, 3.38], [9.24, 6.03, 9.83], [6.48, 0.43, 4.23], [12.36, 14.13, 6.84], [13.19, 11.03, 1.53], [10.36, 2.39, 6.35], [2.48, 6.37, 5.58], [4.58, 6.89, 0.09], [6.0, 11.54, 2.46], [8.55, 8.78, 7.94], [0.61, 14.24, 1.6], [4.85, 14.1, 10.24], [8.22, 9.32, 4.56], [1.93, 4.91, 2.15], [10.32, 2.85, 0.5], [10.59, 10.45, 9.98], [2.54, 13.66, 13.72], [10.07, 5.31, 12.61], [7.79, 12.92, 12.27], [7.39, 4.83, 0.45], [1.9, 4.56, 10.57]], "S": [[2.23, 12.67, 1.35], [5.05, 2.0, 5.0], [12.25, 3.62, 6.46], [3.69, 5.55, 9.66], [10.12, 10.47, 4.7], [8.11, 1.04, 2.83], [12.42, 7.94, 3.1], [7.82, 10.88, 7.85], [4.5, 5.49, 6.07], [2.63, 2.78, 1.82], [5.64, 5.18, 13.49], [7.87, 7.75, 6.11], [2.33, 3.93, 12.67], [10.52, 3.71, 2.54], [1.84, 11.72, 5.41], [8.64, 3.57, 5.55], [1.34, 12.59, 9.06], [11.62, 3.96, 13.44], [0.13, 0.35, 6.49], [9.98, 5.54, 7.8], [2.49, 12.11, 12.09], [8.69, 8.17, 2.71], [8.65, 4.34, 11.16]], "Se": [[10.19, 12.82, 12.3], [11.11, 6.8, 11.1], [0.17, 5.78, 0.79], [11.96, 4.64, 8.4], [10.99, 10.49, 0.92], [4.84, 13.53, 3.07], [1.07, 6.71, 7.47], [4.5, 11.95, 11.23], [13.19, 9.56, 12.44], [7.49, 14.25, 6.31], [4.35, 0.79, 13.49], [9.39, 12.16, 8.81], [0.2, 6.15, 11.1], [0.16, 10.76, 13.92], [4.5, 10.36, 0.99], [4.08, 14.15, 7.98], [14.34, 8.58, 6.57], [7.27, 10.68, 11.69], [13.79, 9.64, 3.41], [9.4, 9.73, 11.95], [2.91, 7.7, 13.04], [1.16, 2.67, 9.32], [12.68, 11.77, 6.97], [6.08, 8.71, 0.31], [3.48, 1.3, 11.36], [12.82, 11.05, 10.61], [7.41, 7.47, 9.57], [8.11, 2.73, 14.02], [3.36, 9.74, 8.26], [6.08, 3.06, 8.48], [2.12, 3.17, 7.24], [11.27, 0.71, 0.43], [1.23, 1.63, 3.1], [10.89, 0.66, 12.46], [7.14, 0.23, 10.67], [13.21, 13.15, 2.67], [6.78, 4.65, 2.74], [10.88, 8.79, 8.31], [0.48, 0.48, 13.7], [11.79, 0.71, 8.97], [10.94, 0.45, 5.09], [6.96, 13.61, 0.01], [8.06, 12.04, 1.4], [3.11, 8.42, 4.55], [1.43, 10.4, 9.42], [3.88, 6.25, 2.26], [6.25, 10.59, 4.61], [9.02, 6.51, 14.36], [0.97, 5.03, 4.29], [9.7, 1.64, 8.5]]}}, "density": {"method": "The volume that VASP's r²SCAN+rVV10 gave after the learned potential's quench.", "known_error": "It was about 4% under the measured density in 32 chalcogenide glasses and films.", "g_per_cm3": 3.71}, "thermal_conductivity": {"method": "Calculated by the harmonic theory of Allen and Feldman, in r²SCAN+rVV10 without spin, by our plane-wave PAW DFT code. That relaxed the cell's atoms again at its volume, to 0.003 eV/Å, and found its force constants by perturbation theory, at 300 eV and Γ. They were interpolated to 4×4×4 wavevectors, with the long-ranged forces of the Born charges. A mode's diffusivity sums its couplings to the others by the heat flux, and we gave that sum's delta function a Gaussian's standard deviation of 0.47 meV, which is four spacings of the lower half of the modes. The modes have Bose–Einstein statistics, and the structure is frozen at every temperature. Anharmonicity, the long free paths of sound waves, any electrons' heat and a film's interfaces are left out.", "known_error": "It usually reads low, and it failed its check on changes. For about 35 chalcogenide glasses and films at room temperature, it gave a median of about 0.75 of the measured value, and 0.6 to 1.15 for eight in ten. Most bulk selenides read about 0.7, as did Ge₂Sb₂Te₅, the best-measured film, while one laboratory's films and two Te-rich glasses mostly read high. It followed the changes among bulk Ge–Ga–Se glasses, but among like tellurides it did worse than assuming none. Other temperatures are unchecked, and many such glasses soften or crystallise below 600 K.", "cautions": ["Some of these results are doubtful; see the notes after them."], "at_300_k_w_per_m_k": 0.137, "along_x_y_and_z_at_300_k_w_per_m_k": [0.0956, 0.141, 0.175], "by_temperature_w_per_m_k": {"100 K": 0.121, "150 K": 0.129, "200 K": 0.133, "250 K": 0.136, "300 K": 0.137, "400 K": 0.138, "500 K": 0.139, "600 K": 0.139}, "notes_on_the_results": {"cautions": ["In this cell, some interpolated modes away from Γ are imaginary, and are left out."]}}, "dielectric_response": {"method": "Perturbation theory in r²SCAN+rVV10 by our DFT code, on one shifted k-point, with the ions' part from the harmonic modes at Γ. One soft mode can dominate that part in a cell.", "known_error": "These weren't checked against measurements, and defect levels in a quenched cell's gap can inflate them. In 99 chalcogenide cells the electronic constant was a median 6% above that of a method in VASP, and the static one 9%.", "electronic_dielectric_constant": 5.45, "static_dielectric_constant": 7.0, "mean_born_charges_e": {"Ge": 2.39, "S": -1.26, "Se": -0.71}}, "run_times": ["r²SCAN+rVV10 relaxation, perturbation theory with a field and Allen–Feldman sums in our DFT code (100 atoms): 887 s on 16 vCPUs (AMD EPYC)."]}